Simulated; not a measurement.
{"formula": "RbYbFeSe3", "space_group": "Cmcm", "property": "Bader charges", "method": {"name": "r²SCAN+rVV10, with Bader's analysis of the density", "program": "our DFT code", "known_error": "In our tests on over 100 crystals, our DFT code's and VASP's mean charges of an element differed by 0.01 e in the median, and by about 0.3 e at most, in perchlorates, where our DFT code's match a calculation with all the electrons."}, "notes": ["A Bader charge is not an oxidation state: in a salt it's usually smaller, and in an alloy it also counts how the atoms share the space.", "Our own script averages the atoms' charges, and gives any maximum of the density on a bond between two like atoms of a non-metal or metalloid to those atoms.", "The values leave out spin–orbit coupling.", "The remaining notes are on the crystal's structure and ground state.", "r²SCAN binds trivalent Yb too weakly, by about 0.6 eV for each Yb atom beyond its usual error, and divalent YbCl₂ by 0.4, in our tests against measurement. It also puts Yb's filled 4f levels too high, which narrows the gap of a compound of divalent Yb or closes it.", "The ground state's band edges weren't searched for again with spin–orbit coupling, so its gap with that may be too wide. The ground state's two gaps alone don't show whether spin–orbit coupling has inverted the bands.", "r²SCAN's large moments can open a gap in a chalcogenide or pnictide of Fe, Co or Ni that is really a metal, as FeSe is, though a real gap may also be over twice as wide.", "r²SCAN+rVV10 can choose the wrong magnetic order, or give one to a crystal that really has none."], "caution": "The crystal's structure or ground state is in some doubt; see the notes after the results.", "structure": {"cell": {"a": 4.076, "b": 15.084, "c": 10.823}, "sites": [["Rb", "4c", 0, 0.26, 0.25], ["Yb", "4a", 0, 0, 0], ["Fe", "4c", 0, 0.5389, 0.25], ["Se", "4c", 0, 0.9446, 0.25], ["Se", "8f", 0, 0.3753, 0.5665]], "relaxed_in": "r²SCAN+rVV10", "starting_structure": "a calculated one from the Open Quantum Materials Database"}, "values": {"mean_charges_e": {"Rb": 0.82, "Yb": 1.62, "Fe": 0.93, "Se": -1.12}, "mean_basin_volumes_Å3": {"Rb": 28.0, "Yb": 15.5, "Fe": 13.4, "Se": 36.5}}, "ground_state": {"method": "r²SCAN+rVV10", "program": "our DFT code", "energy_above_hull_meV_per_atom": 27, "magnetic_order": "antiferromagnetic"}, "notes_on_the_results": {"notes": ["The remaining notes are on the crystal's structure and ground state.", "In its magnetic order, a distortion shifts atoms by up to 0.02 Å, which is averaged out in the structure that is given."]}, "run_times": {"this_property": ["Our DFT code, r²SCAN+rVV10 single point with Bader charges (24 atoms, 60 k-points, spin-polarised): 14 min on 16 vCPUs (Intel Xeon)."]}}